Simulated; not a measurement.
{"formula": "Sc2Ru5GeB2", "space_group": "P4/mbm", "property": "Mössbauer parameters", "of": {"nucleus": "99Ru"}, "method": {"name": "r²SCAN", "program": "dft", "known_error": "In our tests its isomer shifts missed 11 measured ones by 0.06 mm/s on average, of a range of 1.9."}, "notes": ["The parameters are for atoms at rest. Velocities are for the γ ray of 89.4 keV. The coupling is eQVzz, for the excited level's tabulated quadrupole moment Q of +231 mb (Stone, IAEA, INDC(NDS)-0833, 2021). A site's number counts its element's sites in the structure's order.", "The isomer shift is against Ru metal, from the density at the nucleus by a straight line that is fitted to the measured shifts of 11 sites. Four of those are complex ions, which we calculated in salts of our own choice. We haven't compared this nucleus's calculated couplings with measured ones."], "structure": {"cell": {"a": 9.3, "c": 3.011}, "sites": [["Sc", "4g", 0.1742, 0.6742, 0], ["Ru", "2c", 0, 0.5, 0.5], ["Ru", "8j", 0.0708, 0.2132, 0.5], ["Ge", "2a", 0, 0, 0], ["B", "4g", 0.3758, 0.8758, 0]], "relaxed_in": "r²SCAN", "starting_structure": "a calculated one from the Alexandria database"}, "values": {"sites": {"Ru1": {"isomer_shift_mm_per_s": -0.12, "quadrupole_coupling_mm_per_s": 0.61, "Vzz_1e21_V_per_m2": 7.82, "asymmetry": 0.62, "Vzz_axis": "at right angles to c"}, "Ru2": {"isomer_shift_mm_per_s": -0.31, "quadrupole_coupling_mm_per_s": -0.16, "Vzz_1e21_V_per_m2": -2.1, "asymmetry": 0.52, "Vzz_axis": "at right angles to c"}}, "mean_isomer_shift_mm_per_s": -0.27}, "ground_state": {"method": "r²SCAN", "program": "dft", "energy_above_hull_meV_per_atom": 0, "magnetic_order": "none"}, "notes_on_the_results": {"notes": ["By Löwdin's projections, Ru1's d orbitals hold 7.32 electrons, and dxy + dx²−y² − (dxz + dyz)/2 − dz² is −0.37, with z along the axis of Vzz; Ru2's d orbitals hold 7.40 electrons, and dxy + dx²−y² − (dxz + dyz)/2 − dz² is +0.18, with z along the axis of Vzz. These counts move charge from anions to cations, so they compare only between sites with like neighbours, and to about 0.03 electron. A positive imbalance makes Vzz more positive, but uneven p orbitals, which aren't counted, often outweigh it."]}, "run_times": {"this_property": ["r²SCAN single point with electric field gradients, 2 runs (20 atoms): 11 s (700 k-points) and 13 s (352 k-points) on 16 vCPUs (AMD EPYC).", "r²SCAN single point (20 atoms, 352 k-points): 31 s on 16 vCPUs (Intel Xeon).", "Together these used 15 vCPU-minutes."]}}